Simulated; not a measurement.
{"property": "capture of carriers at a defect's level", "host": "α-Al₂O₃", "formula": "Al2O3", "space_group": "R-3c", "defect": "an interstitial N", "symbol": "N_i", "level": "(+1/0)", "series": ["Capture at the levels of N_i in α-Al₂O₃", "Capture at the (+1/0) level of N_i in α-Al₂O₃, alone and with a neighbouring defect", "Capture at the (+1/0) level of interstitials in α-Al₂O₃", "Capture at the (+1/0) level of interstitial N, in several hosts"], "method": "Every value is calculated by DFT, and not measured, in our plane-wave PAW DFT code. Each is under its method's name: the screened hybrid HSE06; DD-r²SCAN, which is r²SCAN with a share of 1/ε∞ = 0.322 of unscreened exact exchange; the middle-range hybrid HISS; or plain r²SCAN, whose gap is too narrow. The cell has 190 sites, on r²SCAN's lattice, with one mean-value k-point and smooth cutoffs centred on 510 eV (HSE06 and HISS) and 540 eV (DD-r²SCAN and r²SCAN). Each charge's start came from a search of many sites, shapes and spins in r²SCAN and HSE06. HSE06 relaxed those starts. To find two states that a downhill path joins, one charge's structure is then given the other charge and relaxed. Each method relaxed both states at those spins, and followed each along the line through the minima, with closed shells kept unpolarised. Lower electronic states were searched for at both minima's structures, and not at the other points. The points take a looser SCF tolerance than the default, which moved a test's energy by under 0.2 meV. Where the carrier leaves its orbital on the defect, the difference of the two curves is extended as a straight line. Levels have Kumagai and Oba's correction (Phys. Rev. B 89, 195205), and count from that method's own band edges. The ions beyond the cell are added, as a second vibration that a point charge displaces, to the relaxation energies, Huang–Rhys factors, light, barriers and cross-sections. Cross-sections follow Alkauskas, Yan and Van de Walle (Phys. Rev. B 90, 075202), on each method's anharmonic curves. All take HSE06's electron–phonon coupling with the bands within 26 meV of the edge, uncorrected for the cell's charge, and a point charge's Sommerfeld factor at HSE06's harmonic mean mass. That analysis is by our own code. There is no spin–orbit coupling, dispersion term, vibrational entropy or narrowing of the gap by vibrations.", "lab_check": {"result": "This kind missed most of the marks that were set before it was compared with measurements. Only its levels passed. The figures are HSE06's, mostly for Si, Ge and GaN, and no gate oxide or silicon nitride was checked.", "levels": "Passed in HSE06 and DD-r²SCAN, and missed in the other two. 55 of 57 were found, and missed by 0.13 eV on average (10% of the gap), and by up to 0.67. DD-r²SCAN's missed by 0.13, HISS's by 0.18 and r²SCAN's by 0.28. Differences within a host missed by 0.14 eV, which is 90% of their mean size, though those over 0.2 eV had the right sign in 93% of pairs. The only three in oxides (Ga₂O₃ and ZnO) were all about 0.4 eV too shallow (34 to 71% of their depth). HSE06's gaps of GaN and AlN are 8% too narrow, and the other hybrids' 5 to 16% too wide. Oxides' gaps may be further off.", "relaxation_energies": "Missed. 20 were too large by 0.17 eV on average (53% of the measured mean), as an offset and not a factor, and the other hybrids' were larger still. In GaN about 0.07 eV of that comes from how the measured ones are defined. Changes within a host were good to 28%, and those over 0.1 eV had the right sign in 96% of pairs. Ten phonon energies were 37% too low, largely as they leave out the ions beyond the cell.", "light": "Missed. All 16 energies were too low, by 0.45 eV on average (17%; DD-r²SCAN's missed by 12% and HISS's by 11%) and by up to 1.3 in ZnO, though changes over 0.2 eV within a host all had the right sign. Ten widths in GaN were within 11% on average, but their order was unreliable.", "cross_sections": "Missed badly. 30 of 44 got a value. The 16 that release under three times their relaxation energy were off by a median factor of 10, and by up to 10⁵. The other 14 were off by a median factor of about 6,000, and by up to 10¹⁰ or more, nearly all too low, as were all 7 at attractive centres.", "barriers": "Missed. The cross-sections' own had a value for only 11, which missed by 0.02 eV on average, or as much as their size. Of the 16 classical barriers on the curves, 8 were under 0.1 eV, and the rest were 0.12 to 2.3 eV. So a high barrier or a small cross-section here doesn't show that the real capture is slow."}, "known_error": "A random sample, of 69 levels of 25 defects, was repeated in HSE06 in a cell about twice as large, at one k-point. In gaps over 2 eV the levels moved by 0.3% of the gap on average, the relaxation energies by 1.5% of their mean and the barriers by 5% of theirs. In narrower gaps those were 1.3%, 7% and 27%, the last mostly in a few cases. Cross-sections typically moved under twofold, but at worst by over 10⁵ (in Ge). By the later, fuller set of those repeats, about one in nine distances between the minima, and one in seven Huang–Rhys factors, moved by 10% or more. Searching 26 crossings in all coordinates changed their barriers by about 20% of their mean, and lowered 5 by over 0.1 eV. In a small cell, VASP's HSE06 repeated 172 sums of the two relaxation energies to 0.3% of their mean in the wider gaps, and to 0.5% in the narrower. In one more it ended in another electronic state, and was 55% higher. A barrier that rests on an extended curve is rough. Searching 47 defects again, with three times the random moves, found a state that was over 0.1 eV lower at 5 of their 154 stable charges (3%), all in oxides.", "definitions": "Q is the mass-weighted distance along the straight line from the higher charge's minimum (x = 0) to the lower's (x = 1). A charge's relaxation energy is its energy at the other's structure above its own minimum. Its phonon energy is from the cell's curvature along Q about that minimum, and its Huang–Rhys factor counts the phonons in its relaxation. A barrier on the curves is the least classical energy at which the two states meet, with the carrier at its band's edge. Tunnelling or a crossing off the line can make a real activation energy far lower, and a repulsive centre's field adds to it. Marcus's is (released − λ)²/4λ, for the mean relaxation energy λ, where the two are within twofold. A capture is inverted if it releases more than the final charge's relaxation energy. Light's energies are vertical ones, between the level and that band's edge. They're given where they lie in the gap and both charges keep the carrier on the defect, and don't show that it glows. A width is at half height, for a Gaussian. It takes one vibration along the line for all those in the cell, and so is narrower than they would give wherever soft and stiff ones both take part. A cross-section is for direct capture by many phonons alone, into one final structure, and is the coefficient over √(3kT/m), with the density-of-states mass. It leaves out capture through excited or hydrogen-like states, other vibrations, Auger capture and light, so a real one can be far larger. The carrier is taken to be in its band, though many oxides trap holes by themselves. A host's atom between the sites, with an empty site beside it, has sometimes just swung aside by about 1 Å, with its bonds whole. A small v is a vacancy.", "notes_with_values_in_HSE06_unless_they_name_another_method": ["Some of these results are doubtful; see the notes after them."], "band_gap_eV": {"HSE06": 8.11, "DD-r²SCAN": 10.15, "HISS": 9.45, "r²SCAN": 7.15}, "level_above_valence_band_eV": {"HSE06": 2.34, "DD-r²SCAN": 3.5, "HISS": 2.97, "r²SCAN": 1.64}, "distance_between_the_minima_u½Å": {"HSE06": 2.97, "DD-r²SCAN": 4.96, "HISS": 4.93, "r²SCAN": 2.99}, "longest_move_of_an_atom_Å": {"HSE06": 0.45, "DD-r²SCAN": 0.79, "HISS": 0.78, "r²SCAN": 0.46}, "part_of_each_relaxation_energy_from_ions_beyond_the_cell_eV": 0.39, "states": [{"charge": 1, "net_spin_μB": 2, "structure_in_HSE06": "One N lies 0.63 Å from a 4-fold site of O, with 1 O at 1.25 Å and 2 Al at 1.90 to 2.15 Å. Of the host's other atoms, these have drawn apart: Al–O from 1.86 to 2.46 Å.", "relaxation_energy_eV": {"HSE06": 1.46, "DD-r²SCAN": 1.69, "HISS": 1.69, "r²SCAN": 1.27}, "phonon_energy_meV": {"HSE06": 39, "DD-r²SCAN": 62, "HISS": 63, "r²SCAN": 38}, "Huang_Rhys_factor": {"HSE06": 31.0, "DD-r²SCAN": 24.0, "HISS": 24.0, "r²SCAN": 26.0}}, {"charge": 0, "net_spin_μB": 1, "structure_in_HSE06": "One N lies 0.36 Å from a 4-fold site of O, with 1 O at 1.30 Å and 3 Al at 1.87 to 2.04 Å. Of the host's other atoms, these have drawn apart: O–Al from 1.97 to 2.73 Å.", "relaxation_energy_eV": {"HSE06": 1.85, "DD-r²SCAN": 2.35, "HISS": 2.37, "r²SCAN": 1.69}, "phonon_energy_meV": {"HSE06": 58, "DD-r²SCAN": 73, "HISS": 74, "r²SCAN": 55}, "Huang_Rhys_factor": {"HSE06": 29.0, "DD-r²SCAN": 30.0, "HISS": 30.0, "r²SCAN": 27.0}}], "electron_capture": {"reaction": "N_i(+1) + e⁻ → N_i(0)", "centre": "attractive", "energy_released_eV": {"HSE06": 5.77, "DD-r²SCAN": 6.65, "HISS": 6.47, "r²SCAN": 5.51}, "barrier_on_the_curves_eV": {"HSE06": "not found, as the level stops moving", "DD-r²SCAN": "not found, as the level stops moving", "HISS": "not found, as the level stops moving", "r²SCAN": "over 2.5"}, "Marcus's_barrier_eV": {"HSE06": "over 2.5", "DD-r²SCAN": "over 2.5", "HISS": 2.42, "r²SCAN": "over 2.5"}, "emitted_light_eV": {"HSE06": 3.92, "DD-r²SCAN": 4.3, "HISS": 4.1, "r²SCAN": 3.82}, "its_width_at_0_K_eV": {"HSE06": 0.56, "r²SCAN": 0.56}, "absorbed_light_that_frees_the_carrier_eV": {"HSE06": 7.23, "DD-r²SCAN": 8.34, "HISS": 8.17, "r²SCAN": 6.78}, "doubts_on_the_cross_section": "An attractive centre often captures much faster through its hydrogen-like states.", "direct_multiphonon_cross_section_at_300_K_cm²": {"r²SCAN": "under 1e-24"}, "in_HSE06": {"coupling_eV_per_u½Å": 0.0057, "coupling_taken_at": "N_i(0)", "Sommerfeld_factor_at_300_K": 10.0}}, "hole_capture": {"reaction": "N_i(0) + h⁺ → N_i(+1)", "centre": "neutral", "energy_released_eV": {"HSE06": 2.34, "DD-r²SCAN": 3.5, "HISS": 2.97, "r²SCAN": 1.64}, "barrier_on_the_curves_eV": {"r²SCAN": 0.05}, "Marcus's_barrier_eV": {"HSE06": 0.07, "DD-r²SCAN": 0.27, "HISS": 0.11, "r²SCAN": 0.0}, "emitted_light_eV": {"HSE06": 0.89, "DD-r²SCAN": 1.81, "HISS": 1.28, "r²SCAN": 0.38}, "its_width_at_0_K_eV": {"HSE06": 0.65, "DD-r²SCAN": 0.65, "HISS": 0.65}, "absorbed_light_that_frees_the_carrier_eV": {"HSE06": 4.2, "DD-r²SCAN": 5.85, "HISS": 5.35, "r²SCAN": 3.34}, "direct_multiphonon_cross_section_at_300_K_cm²": {"HSE06": 1.5e-17, "r²SCAN": 2.8e-16}, "in_HSE06": {"coupling_eV_per_u½Å": 0.0053, "coupling_taken_at": "N_i(+1)", "Sommerfeld_factor_at_300_K": 1.0, "coefficient_at_300_K_cm³_per_s": 1.2e-10, "cross_section_cm²": {"150 K": 1.6e-17, "450 K": 1.7e-17}, "its_activation_energy_near_300_K_eV": 0.0}}, "agreement_between_methods": {"the_level_lies": {"in the gap's lower half": "HSE06, DD-r²SCAN, HISS and r²SCAN"}, "the_electron's_capture_is": {"inverted": "HSE06, DD-r²SCAN, HISS and r²SCAN"}, "the_hole's_capture_is": {"inverted": "HSE06, DD-r²SCAN, HISS and r²SCAN"}, "range_of_λ_among_the_hybrids_as_percent_of_its_mean": 20}, "atoms_in_HSE06": {"orbital_that_takes_the_carrier": "By Löwdin's projections at x = 0.5 and one k-point, which can make like atoms differ, it has 40% on N1 (mostly p) and 38% on O1 (mostly p), and 0% on the half of the atoms that is furthest from the defect.", "bonds_and_near_distances_that_change_most_Å_from_+1_to_0": ["Al4–N1 2.532 → 2.036", "Al4–O1 2.155 → 2.457", "Al2–N1 2.148 → 1.920", "O1–Al3 1.860 → 1.720", "N1–Al3 2.393 → 2.506", "O3–Al2 1.985 → 2.077"], "columns": "atom | place at x = 0, in Å from the defect's middle | move to x = 1, in Å | moments at x = 0 and 1, in μB | Bader charges likewise", "nearest_atoms": ["N1 | 0.00 0.00 0.00 | -0.31 -0.17 -0.27 | 1.00 0.42 | -0.28 -0.94", "O1 | -0.01 -1.08 -0.61 | 0.35 -0.15 -0.04 | 0.56 0.35 | -0.78 -0.85", "Al1 | 0.87 1.11 -1.28 | -0.12 -0.10 0.03 | 0.06 0.02 | 2.58 2.58", "O2 | -0.96 0.98 1.91 | 0.01 0.02 -0.02 | 0.04 0.01 | -1.70 -1.72", "Al3 | 0.86 -2.13 0.65 | 0.01 -0.03 0.04 | 0.03 0.02 | 2.59 2.58", "O3 | -2.35 0.72 -0.31 | -0.11 0.08 -0.02 | 0.04 0.03 | -1.70 -1.70", "Al4 | -1.75 -0.53 -1.75 | 0.02 0.10 0.05 | 0.02 0.04 | 2.58 2.58", "O4 | -0.71 0.85 -2.45 | -0.04 0.04 -0.11 | 0.01 0.01 | -1.71 -1.72"]}, "curves_in_HSE06": {"columns": "x | Q in u½Å | the cell's energy in eV above its own minimum, of N_i(+1) | of N_i(0). Brackets mark a point that the curve leaves out, as one charge's electrons are changing their state there or before it, and a dash one that wasn't obtained.", "points": ["-0.95 | -2.81 | 2.593 | 4.730", "-0.72 | -2.14 | 1.408 | 3.453", "-0.50 | -1.48 | 0.615 | 2.565", "-0.37 | -1.10 | 0.309 | 2.179", "0.00 | 0.00 | 0.000 | 1.457", "0.25 | 0.74 | 0.075 | 1.070", "0.50 | 1.49 | 0.238 | 0.627", "0.75 | 2.23 | 0.518 | 0.196", "1.00 | 2.97 | 1.064 | 0.000", "1.22 | 3.63 | 1.882 | 0.199", "1.38 | 4.11 | 2.679 | 0.615", "1.56 | 4.65 | (3.782) | 1.413", "1.75 | 5.20 | – | 2.616"]}, "host_crystal": {"primitive_cell_Å": ["-4.7596 0.0000 0.0000", "2.3798 -4.1219 0.0000", "-2.3798 1.3740 4.3321"], "supercell_matrix": [[-2, -3, -1], [0, 2, -1], [3, 0, -1]], "nearest_image_Å": 12.7, "means_over_directions_in_r²SCAN": {"optical_permittivity": 3.1, "static_permittivity": 10.1, "mean_longitudinal_optical_phonon_meV": 108}, "masses_of_one_band_and_valley_in_HSE06": {"electron": {"density_of_states": 0.38, "harmonic_mean": 0.38}, "hole": {"density_of_states": 2.1, "harmonic_mean": 0.9}}}, "notes_on_the_results": {"notes_with_values_in_HSE06_unless_they_name_another_method": ["The search for starts, in HSE06 or r²SCAN, met a state a little under its own lowest N_i(+1), at this charge or another, in which the host had rearranged further or another defect had formed. That state wasn't taken as a start.", "In HSE06, DD-r²SCAN and HISS the level stops moving along the line before it reaches the conduction band. An excited state, which an extended curve may follow, or other motions could still take it there, so this doesn't show that electrons are captured slowly.", "In DD-r²SCAN and HISS an atom ended over 0.25 Å from its start, so the values are for another structure than HSE06's.", "In DD-r²SCAN and HISS a curve has a hump between the minima, so the straight line is a poor path, and its barriers, phonon energies and cross-sections may be far off."]}, "run_times": ["HSE06 relaxation and search for lower electronic states in our DFT code, 3 runs (191 atoms): 23 to 29 s each on one H100.", "HSE06 in our DFT code: both charges' relaxations, the points of both curves, and the searches for lower electronic states (191 atoms): 183 s on one H100.", "HSE06 relaxation of the perfect supercell, and band edges in the primitive cell, in our DFT code (190 atoms): 22 s on one H200.", "HSE06 electron–phonon couplings with the band edges in our DFT code (191 atoms): 135 s on one H100.", "DD-r²SCAN in our DFT code: both charges' relaxations, the points of both curves, and the searches for lower electronic states (191 atoms): 313 s on one H100.", "DD-r²SCAN relaxation of the perfect supercell, and band edges in the primitive cell, in our DFT code (190 atoms): 14 s on one H200.", "HISS in our DFT code: both charges' relaxations, the points of both curves, and the searches for lower electronic states (191 atoms): 294 s on one H100.", "HISS relaxation of the perfect supercell, and band edges in the primitive cell, in our DFT code (190 atoms): 28 s on one H200.", "r²SCAN in our DFT code: both charges' relaxations, the points of both curves, and the searches for lower electronic states (191 atoms): 834 s on 32 vCPUs (AMD EPYC 9755).", "r²SCAN relaxation of the perfect supercell, and band edges in the primitive cell, in our DFT code (190 atoms): 12 s on 32 vCPUs (AMD EPYC)."]}